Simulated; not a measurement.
{"formula": "BaGd2CuO5", "space_group": "Pnma", "property": "electric field gradients and quadrupole couplings", "method": {"name": "r²SCAN+U (U = 3 eV on Cu)", "program": "dft", "known_error": "In our tests on 74 crystals, none a known magnet or with a U, 83 quadrupole couplings lay typically 10% from the measured ones, but small ones can be far off, and in four salts with nearly degenerate d orbitals Fe's Mössbauer splittings were mostly 1.6 to 3 times too large."}, "notes": ["The gradients are for atoms at rest. Vzz is the tensor's principal value of largest size. A coupling is the size of eQVzz/h, for the isotope's tabulated quadrupole moment Q (Stone, IAEA, INDC(NDS)-0833, 2021). A site's number counts its element's sites in the structure's order.", "Spin–orbit coupling is left out, which can move the gradients at and beside Gd. In our tests it moved some heavy elements' by next to nothing, and Bi's in Bi₂Se₃ by over half.", "The gradient at Gd1 and Gd2 is less sure than the known error says: in our tests on three metals, Gd's was 0.4 to 1.6 times the measured one.", "The gradients are those of the magnetic state, whose order, uneven filling of the orbitals or slight distortion can give a site a gradient or an asymmetry that the structure's symmetry forbids. Where it makes a site's atoms differ, the largest is given. An NQR line leaves out the hyperfine field of that order, which would split it.", "The remaining notes are on the crystal's structure and ground state.", "In our tests on ten oxides and oxychlorides of divalent Cu, the gap in r²SCAN with a U missed measured ones by 0.4 eV on average, and was from 1.0 too narrow to 0.4 too wide.", "r²SCAN+U can choose the wrong magnetic order, or give one to a crystal that really has none."], "caution": "The crystal's structure or ground state is in some doubt; see the notes after the results.", "structure": {"cell": {"a": 12.294, "b": 5.725, "c": 7.236}, "sites": [["Ba", "4c", 0.0945, 0.25, 0.0692], ["Gd", "4c", 0.2117, 0.25, 0.6145], ["Gd", "4c", 0.426, 0.25, 0.8953], ["Cu", "4c", 0.34, 0.25, 0.2854], ["O", "4c", 0.401, 0.25, 0.5781], ["O", "8d", 0.0673, 0.5095, 0.6672], ["O", "8d", 0.2278, 0.0068, 0.3524]], "relaxed_in": "r²SCAN+U (U = 3 eV on Cu)", "starting_structure": "a calculated one from the Materials Project"}, "values": {"sites": {"Ba": {"Vzz_1e21_V_per_m2": 11.3, "asymmetry": 0.12, "isotope": "137Ba", "quadrupole_coupling_size_MHz": 64.5, "highest_NQR_line_MHz": 32.3}, "Gd1": {"Vzz_1e21_V_per_m2": -5.36, "asymmetry": 0.46, "isotope": "155Gd", "quadrupole_coupling_size_MHz": 165, "highest_NQR_line_MHz": 85.1}, "Gd2": {"Vzz_1e21_V_per_m2": -9.1, "asymmetry": 0.08, "isotope": "155Gd", "quadrupole_coupling_size_MHz": 280, "highest_NQR_line_MHz": 140}, "Cu": {"Vzz_1e21_V_per_m2": -13.5, "asymmetry": 0.01, "Vzz_axis": "at 82° to its shortest bond (to O)", "isotope": "63Cu", "quadrupole_coupling_size_MHz": 71.8, "highest_NQR_line_MHz": 35.9}, "O1": {"Vzz_1e21_V_per_m2": 1.81, "asymmetry": 0.43, "isotope": "17O", "quadrupole_coupling_size_MHz": 1.12, "highest_NQR_line_MHz": 0.324}, "O2": {"Vzz_1e21_V_per_m2": 4.65, "asymmetry": 0.37, "isotope": "17O", "quadrupole_coupling_size_MHz": 2.88, "highest_NQR_line_MHz": 0.841}, "O3": {"Vzz_1e21_V_per_m2": 4.85, "asymmetry": 0.35, "isotope": "17O", "quadrupole_coupling_size_MHz": 3.0, "highest_NQR_line_MHz": 0.88}}}, "ground_state": {"method": "r²SCAN+U", "program": "dft", "energy_above_hull_meV_per_atom": 0, "magnetic_order": "antiferromagnetic"}, "notes_on_the_results": {"notes": ["Among the atoms of Cu, Vzz lies along 2 different directions.", "By Löwdin's projections, Cu's d orbitals hold 9.31 electrons, and dxy + dx²−y² − (dxz + dyz)/2 − dz² is −0.56, with z along the axis of Vzz. These counts move charge from anions to cations, so they compare only between sites with like neighbours, and to about 0.03 electron. A positive imbalance makes Vzz more positive, but uneven p orbitals, which aren't counted, often outweigh it.", "The remaining notes are on the crystal's structure and ground state.", "In rougher runs, whose k-points may differ, another magnetic order lies only 1.2 meV per Gd or Cu atom above the one that is given, and has a gap in r²SCAN+U that is about 0.5 eV narrower.", "The electrons with a U may settle in several states, and this is the lowest that a search found in this cell."]}, "run_times": {"this_property": ["r²SCAN+U single point with electric field gradients (36 atoms, 105 k-points, spin-polarised): 5.3 min on 16 vCPUs (Intel Xeon).", "r²SCAN+U single point (36 atoms, 105 k-points, spin-polarised): 6.3 min on 16 vCPUs (Intel Xeon).", "Together these used 3.1 vCPU-hours."]}}